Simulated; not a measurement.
{"formula": "Y5Ir4In", "space_group": "P4/mmm", "property": "electric field gradients and quadrupole couplings", "method": {"name": "r²SCAN", "program": "dft", "known_error": "These runs use's own PAW data, which differ from the ground state's."}, "notes": ["The gradients are for atoms at rest. Vzz is the tensor's principal value of largest size. A coupling is the size of eQVzz/h, for the isotope's tabulated quadrupole moment Q (Stone, IAEA, INDC(NDS)-0833, 2021). A site's number counts its element's sites in the structure's order.", "Spin–orbit coupling is left out, which can move the gradients at and beside Ir and In. In our tests it moved some heavy elements' by next to nothing, and Bi's in Bi₂Se₃ by over half."], "caution": "Some of these results are doubtful; see the notes after them.", "structure": {"cell": {"a": 3.358, "c": 18.944}, "sites": [["Y", "1a", 0, 0, 0], ["Y", "2g", 0, 0, 0.1856], ["Y", "2g", 0, 0, 0.371], ["Ir", "2h", 0.5, 0.5, 0.0932], ["Ir", "2h", 0.5, 0.5, 0.2812], ["In", "1d", 0.5, 0.5, 0.5]], "relaxed_in": "r²SCAN", "starting_structure": "a calculated one from the Alexandria database"}, "values": {"sites": {"Y1": {"Vzz_1e21_V_per_m2": -2.58, "asymmetry": 0.0}, "Y2": {"Vzz_1e21_V_per_m2": -3.34, "asymmetry": 0.0}, "Y3": {"Vzz_1e21_V_per_m2": -1.45, "asymmetry": 0.0}, "Ir1": {"Vzz_1e21_V_per_m2": 6.31, "asymmetry": 0.0, "Vzz_axis": "along c", "isotope": "191Ir", "quadrupole_coupling_size_MHz": 125, "highest_NQR_line_MHz": 62.3}, "Ir2": {"Vzz_1e21_V_per_m2": 7.26, "asymmetry": 0.0, "Vzz_axis": "along c", "isotope": "191Ir", "quadrupole_coupling_size_MHz": 143, "highest_NQR_line_MHz": 71.7}, "In": {"Vzz_1e21_V_per_m2": -13.0, "asymmetry": 0.0, "isotope": "115In", "quadrupole_coupling_size_MHz": 243, "highest_NQR_line_MHz": 40.6}}}, "ground_state": {"method": "r²SCAN", "program": "dft", "energy_above_hull_meV_per_atom": 23, "magnetic_order": "none", "kind_of_order_is_decided_in_this_method": false}, "notes_on_the_results": {"notes": ["By Löwdin's projections in the DFT code, Ir1's d orbitals hold 8.14 electrons, and dxy + dx²−y² − (dxz + dyz)/2 − dz² is −0.06, with z along the axis of Vzz; Ir2's d orbitals hold 8.12 electrons, and dxy + dx²−y² − (dxz + dyz)/2 − dz² is −0.08, with z along the axis of Vzz. These counts move charge from anions to cations, so they compare only between sites with like neighbours, and to about 0.03 electron. A positive imbalance makes Vzz more positive, but uneven p orbitals, which aren't counted, often outweigh it.", "The gradient at Ir1 and Ir2 is less sure than the known error says.", "At Y1, Y2, Y3 and In, a coarser mesh of k-points may change the gradient by up to a quarter, or by 0.04 × 10²¹ V/m² where it is small."]}, "run_times": {"this_property": ["r²SCAN single point with electric field gradients (10 atoms, 1,734 k-points): 96 s on 4 vCPUs (Intel Xeon).", "r²SCAN single point with electric field gradients on a coarser k-mesh as a check (10 atoms, 900 k-points): 66 s on 4 vCPUs (Intel Xeon).", "r²SCAN single point (10 atoms, 484 k-points): 56 s on 4 vCPUs (Intel Xeon).", "Together these used 15 vCPU-minutes."]}}